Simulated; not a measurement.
{"reaction": "BH2(OEt) → BH(OEt) + H", "what": "Loss of H from ethoxyborane as a radical, in the gas", "ligands": {"OEt": "ethoxo"}, "about": "Each species is calculated as one uncharged molecule in vacuum, in its lowest form found, whatever its form in a real solid, liquid or vapour. Molecules are chosen to fill series, and some have never been made.", "series": ["Loss of H from MH2(OEt) as a radical, in the gas", "Loss of X from B(OEt)X2 as a radical, in the gas", "Loss of H from BH2Z as a radical, in the gas"], "method": {"program": "The DFT code, in Gaussian basis sets, with all electrons and scalar relativity (X2C).", "structures": "Shapes, conformers and spins were searched with the learned potential OrbMol-v2. The lowest few of each spin were then relaxed in PBE0-D3(BJ), which also gave the harmonic vibrations. That used x2c-TZVPPall on C and H, and the energies' basis on other atoms.", "energies": "Single points on those structures, each with a search for lower electronic states, in x2c-TZVPPall (quadruple zeta from K on) with added diffuse functions, and with no counterpoise correction. Open shells are unrestricted, and so is a singlet where that lowers it. Each species has the spin that is lowest in ωB97M-V, which is the main method. ωB97M(2) is a double hybrid.", "CCSD(T)": "On restricted Hartree–Fock orbitals, in x2c-TZVPPall, plus MP2's change on going to x2c-QZVPPall with added diffuse functions. Hf to Hg instead have cc-pwCVTZ-PP and cc-pwCVQZ-PP, with core potentials. The valence is correlated, with any shells just under it, and the rest is frozen. It isn't extrapolated to a complete basis.", "thermal_terms": "An ideal gas at 1 bar, of rigid rotors with PBE0-D3(BJ)'s unscaled harmonic vibrations. The entropy of modes under about 100 cm⁻¹ is damped by Grimme's formula. Only one conformer counts, so entropies and free energies of floppy molecules are rough. All the methods share these terms, and the spin–orbit shift.", "charges_and_bond_orders": "Intrinsic charges and spin populations come from the DFT code's own form of intrinsic atomic orbitals, and bond orders are Wiberg–Mayer indices in similar orbitals.", "spin_orbit_coupling": "Only degenerate radicals' first-order lowering is counted, from their PBE0 orbitals, or for a free atom from the DFT code's built-in PBE atom."}, "check_against_measurements": "This reaction counts as unchecked, as the check had too few cases like it. On 36 measured main-group bond enthalpies (nearly all to H, halogens or alkyls, and none of them to Ga or In), ωB97M-V is off by a mean of 10 kJ/mol (3.1%), and passes the marks that were set beforehand.", "check_of_the_search": "Of 139 random reactions that were searched again, with 2.5 times the effort and other random starts, 0 of 263 species and 2 of 32 saddles came out over 4 kJ/mol lower. The largest fall in a barrier was 41 kJ/mol (13%). The reaction enthalpies moved by a mean of 0.1 kJ/mol (0.04%). That leaves out 1 whose repeat hadn't ended.", "products_less_reactants": {"enthalpy_at_298_K_kJ_per_mol": {"ωB97M-V": 439.3, "PBE0-D3(BJ)": 417.3, "r²SCAN-D4": 414.3, "ωB97M(2)": 436.3, "CCSD(T)": 435.0}, "agreement": "The 5 values agree on its sign. They span 25 kJ/mol, or 6% of ωB97M-V's.", "its_parts_kJ_per_mol": {"ωB97M-V electronic energy": 462.3, "spin–orbit shift": 0.0, "PBE0-D3(BJ) zero-point energy": -29.0, "heating to 298 K": 6.0}, "PBE0-D3(BJ)_entropy_at_298_K_J_per_mol_K": 119, "ωB97M-V_Gibbs_energy_at_1_bar_kJ_per_mol": {"298 K": 404, "500 K": 379, "700 K": 353}, "D3(BJ)_dispersion's_part_of_PBE0's_value_kJ_per_mol": 0.8}, "the_broken_bond_in_PBE0-D3(BJ)": {"ligand": "H", "distances_Å": {"B–H": 1.203}, "bond_order": 0.97, "relaxed_force_constant_N_per_m": 356, "ligand's_intrinsic_charge_e": -0.03, "ligand's_Bader_charge_e": -0.64, "electronic_energy_to_part_the_unrelaxed_fragments_kJ_per_mol": 442, "their_relaxation_afterwards_kJ_per_mol": {"the rest": -2, "the ligand": 0}}, "ceilings_on_the_rate": {"method": "A rough ceiling, as no path was searched: the equilibrium constant, times the rate at which the two products would rejoin if every collision of hard spheres 5 Å across did so, and at most kT/h. A barrier to rejoining, a change of spin or the need to line up makes the real rate lower, perhaps by powers of ten. It's the forward rate alone, in the high-pressure limit, so a small molecule at a reactor's pressure can be far slower, and a surface far faster. The rates aren't checked against measurements, and an error of 10 kJ/mol changes one 8-fold at 300 °C. The methods share their entropies, whose error can be tenfold too, and isn't in the spread.", "200 °C": {"log10_of_the_rate_per_s": {"ωB97M-V": -31.6, "PBE0-D3(BJ)": -29.2, "r²SCAN-D4": -28.9, "ωB97M(2)": -31.3, "CCSD(T)": -31.2}, "spread_across_methods_in_powers_of_ten": 2.8, "in_ωB97M-V": {"set_by": "the products' parting", "ΔH_kJ_per_mol": 442, "log10_of_the_prefactor_of_exp(−ΔH/RT)_per_s": 17.2}}, "300 °C": {"log10_of_the_rate_per_s": {"ωB97M-V": -23.2, "PBE0-D3(BJ)": -21.1, "r²SCAN-D4": -20.9, "ωB97M(2)": -22.9, "CCSD(T)": -22.8}, "spread_across_methods_in_powers_of_ten": 2.3, "in_ωB97M-V": {"set_by": "the products' parting", "ΔH_kJ_per_mol": 443, "log10_of_the_prefactor_of_exp(−ΔH/RT)_per_s": 17.3}}, "400 °C": {"log10_of_the_rate_per_s": {"ωB97M-V": -17.2, "PBE0-D3(BJ)": -15.5, "r²SCAN-D4": -15.2, "ωB97M(2)": -16.9, "CCSD(T)": -16.8}, "spread_across_methods_in_powers_of_ten": 1.9, "in_ωB97M-V": {"set_by": "the products' parting", "ΔH_kJ_per_mol": 444, "log10_of_the_prefactor_of_exp(−ΔH/RT)_per_s": 17.3}}}, "species": [{"species": "BH2(OEt)", "name": "ethoxyborane", "formula": "C2H7BO", "spin": "singlet", "starts_relaxed": {"by the learned potential": 32, "by DFT, until clearly higher": 1}, "in_PBE0-D3(BJ)": {"bonds_to_the_centre": [{"ligand": "H", "count": 2, "distances_Å": {"B–H": 1.196}, "bond_order": 0.97, "relaxed_force_constant_N_per_m": 373, "ligand's_intrinsic_charge_e": 0.01}, {"ligand": "OEt", "count": 1, "distances_Å": {"B–O": 1.338}, "bond_order": 1.31, "relaxed_force_constant_N_per_m": 709, "ligand's_intrinsic_charge_e": -0.13}], "angles_degrees": {"H–B–H": [123], "H–B–O": [117, 120]}, "centre's_charge_e": {"intrinsic": 0.15, "Bader": 2.05}, "dipole_moment_D": 1.76, "highest_filled_level_eV": -8.53, "orbital_gap_eV": 8.07, "zero_point_energy_kJ_per_mol": 242.4, "entropy_at_298_K_J_per_mol_K": 303, "strongest_harmonic_infrared_bands_[cm⁻¹,km/mol]": [[1380, 106], [1406, 92], [1441, 100], [2538, 114], [2645, 177]], "atoms_Å": "B 0.000 0.000 0.000; H 0.635 -0.488 -0.888; H -0.815 -0.617 0.634; C 0.513 2.376 2.401; C -0.454 1.975 1.316; O 0.231 1.289 0.276; H -0.004 2.950 3.172; H 1.316 2.991 1.993; H 0.957 1.496 2.869; H -1.249 1.335 1.712; H -0.916 2.857 0.866"}}, {"species": "BH(OEt)", "name": "ethoxohydridoboron", "formula": "C2H6BO", "spin": "doublet", "⟨S²⟩_in_ωB97M-V": 0.752, "starts_relaxed": {"by the learned potential": 32, "by DFT, until clearly higher": 2}, "in_PBE0-D3(BJ)": {"bonds_to_the_centre": [{"ligand": "H", "count": 1, "distances_Å": {"B–H": 1.2}, "bond_order": 0.97, "relaxed_force_constant_N_per_m": 358, "ligand's_intrinsic_charge_e": 0.02}, {"ligand": "OEt", "count": 1, "distances_Å": {"B–O": 1.321}, "bond_order": 1.38, "relaxed_force_constant_N_per_m": 737, "ligand's_intrinsic_charge_e": -0.12}], "angles_degrees": {"H–B–O": [121]}, "centre's_charge_e": {"intrinsic": 0.1, "Bader": 1.41}, "centre's_intrinsic_spin_population": 0.92, "dipole_moment_D": 1.91, "highest_filled_level_eV": -5.39, "orbital_gap_eV": 4.35, "zero_point_energy_kJ_per_mol": 213.4, "entropy_at_298_K_J_per_mol_K": 307, "strongest_harmonic_infrared_bands_[cm⁻¹,km/mol]": [[1066, 60], [1371, 111], [1406, 62], [1448, 94], [2574, 146]], "atoms_Å": "B 0.000 0.000 0.000; H -0.824 -0.691 0.532; C 0.321 2.055 -2.696; C 0.621 2.002 -1.220; O -0.323 1.152 -0.560; H 1.006 2.746 -3.190; H 0.439 1.070 -3.150; H -0.700 2.397 -2.871; H 1.630 1.629 -1.030; H 0.521 2.988 -0.763"}}, {"species": "H", "name": "hydrogen atom", "formula": "H", "smiles": "[H]", "spin": "doublet", "⟨S²⟩_in_ωB97M-V": 0.75}], "run_times": ["search over shapes, conformers and spins, with the learned potential OrbMol-v2, 2 runs (10 to 11 atoms): 27 to 32 s each on 4 vCPUs (AMD EPYC).", "PBE0-D3(BJ) relaxations and vibrations, in the DFT code, 3 runs (1 to 11 atoms): 4 to 87 s each on 4 vCPUs (AMD EPYC, Intel Xeon).", "single points in four functionals, with PBE0's charges and bond orders, in the DFT code, 3 runs (1 to 11 atoms): 7 to 60 s each on 4 vCPUs (AMD EPYC, Intel Xeon).", "CCSD(T) in a triple-zeta basis, and MP2 in a quadruple-zeta one, in the DFT code, 2 runs (10 to 11 atoms): 28 to 59 s each on 8 vCPUs (AMD EPYC).", "CCSD(T) in a triple-zeta basis, and MP2 in a quadruple-zeta one, in the DFT code (1 atoms): 2 s on 4 vCPUs (AMD EPYC).", "PBE0-D3(BJ) single points of the two unrelaxed fragments, in the DFT code (10 atoms): 8 s on 4 vCPUs (AMD EPYC)."]}